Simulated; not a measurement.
{"formula": "SrRhGa2", "space_group": "Cmcm", "property": "orbital make-up of the electronic states", "method": {"name": "r²SCAN, with Löwdin's projections of the states", "program": "our DFT code", "known_error": "In our tests on 61 crystals, our DFT code and VASP agreed within 0.05 eV on a centre and 1 point on a share nine times in ten, but another choice of orbitals often changes a share by 10 to 60% of itself, and typically moves a centre by 0.1 eV, or by 0.3 for an early metal's d and 0.7 for a metal's p."}, "notes": ["Our DFT code projects the states on free atoms' orbitals, made orthogonal by Löwdin's method, and our own script averages over energy, so counts and shares are approximate.", "A shell's centre is the mean energy of the middle 80% of its filled states, over all its element's atoms, and its marks are the means around their 10% and 90% points. Its count includes its share of the bonds, so a formally empty shell has one too.", "Energies are from the Fermi level, and states are counted down to −12 eV, or −17 for Ga 4s and Ga 4p. A shell may have gaps between its marks, so its centre is a mean and needn't be a level. Weight in a distant band can pull a mark far out, and the centre too.", "Densities of states are of both spins, and are converged to about 5%, except beside narrow peaks and in dips. Those at the Fermi level are averaged over about 0.1 eV, so beside a steep edge they take in its tail.", "The rest of the states lies in shells that aren't named, such as most elements' outer s, or in no orbital, as between the atoms. Most metals' empty p shells aren't projected on, so their neighbours' counts and shares take in part of that weight.", "The empty d shell of Sr is projected on for the shares, and not for the counts.", "The d shell of Sr is wide enough to take in part of the neighbours' states, so its weight at the Fermi level can be too high."], "structure": {"cell": {"a": 4.167, "b": 11.215, "c": 7.275}, "sites": [["Sr", "4c", 0, 0.0529, 0.25], ["Rh", "4c", 0, 0.7832, 0.25], ["Ga", "8f", 0, 0.3255, 0.0581]], "relaxed_in": "r²SCAN", "starting_structure": "a calculated one from the Alexandria database"}, "values": {"filled_shells": {"Rh 4d": {"electrons_per_atom": 8.5, "centre_eV": -2.44, "lower_mark_eV": -4.2, "upper_mark_eV": -1.1}, "Ga 4s": {"electrons_per_atom": 1.2, "centre_eV": -6.46, "lower_mark_eV": -8.7, "upper_mark_eV": -2.1}, "Ga 4p": {"electrons_per_atom": 2.3, "centre_eV": -2.7, "lower_mark_eV": -6.7, "upper_mark_eV": -0.4}}, "states_at_the_fermi_level_per_eV_per_atom": 0.47, "mean_states_per_eV_per_atom_in_ranges_from_the_fermi_level": {"−1.5 to 0 eV": 0.55, "−0.3 to 0 eV": 0.49, "0 to 0.3 eV": 0.49, "0 to 1.5 eV": 0.42}, "shares_at_the_fermi_level_percent": {"Ga 4p": 44, "Rh 4d": 26, "Sr 4d": 18, "Ga 4s": 5, "the rest": 6}, "states_at_the_fermi_level_per_eV_per_atom_of_its_element": {"Sr 4d": 0.35, "Rh 4d": 0.49, "Ga 4s": 0.05, "Ga 4p": 0.42}}, "ground_state": {"method": "r²SCAN", "program": "our DFT code", "energy_above_hull_meV_per_atom": 56, "magnetic_order": "none"}, "notes_on_the_results": {"notes": ["Within 1.5 eV of the Fermi level the density of states, per eV and atom and averaged over about 0.1 eV, is highest (0.65) at −0.70 eV. Within 1.5 eV of the Fermi level it is lowest (0.33) at the upper end of that range."]}, "run_times": {"this_property": ["Our DFT code, r²SCAN single point with density of states, 2 runs (8 atoms, 405 k-points, 2,601-point k-mesh for the density of states): 21 to 36 s each on 16 vCPUs (AMD EPYC).", "Of these, the runs added for the analysis of the shells (methods run: r²SCAN) used 9.6 vCPU-minutes.", "Of these, the runs added for the analysis of the Fermi level (methods run: r²SCAN) used 5.6 vCPU-minutes.", "A calculation may also rest on runs that weren't added for it."]}}